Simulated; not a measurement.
{"title": "Electromigration barriers: the Si vacancy on reconstructed TiSi2(100)", "crystal": {"formula": "TiSi2", "structure": "C54", "space group": "Fddd (70)", "r²SCAN conventional cell's edges in Å, and its angles": [4.779, 8.228, 8.522, 90.0, 90.0, 90.0]}, "face": "A bare cut that is reconstructed in two of its own cells, with periods of 11.8 and 5.9 Å, at 88° and 0° to [0-11]. That is the lowest such form that was found, 0.06 J/m² under the relaxed ideal cut in r²SCAN, without spin. The learned potentials PET-MAD and PET-OMat, and our earlier runs of defects on this face, proposed such forms, and DFT relaxed the likely ones. A wider reconstruction, or another cut or composition, may be lower still. It has Si and Ti outermost.", "method": "Plane-wave PAW DFT, in a periodic slab of 96 atoms, 8.6 Å thick, with its lowest layers held, about 15 Å of vacuum and a dipole correction, at the perfect crystal's lattice at 0 K, with no spin–orbit coupling or zero-point energy. The learned potential PET-MAD proposed the starting structures, and gives none of the values. Structures and vibrations are r²SCAN's, without spin, with 0.25 eV of Gaussian smearing and k-points about 0.23 Å⁻¹ apart. Energies are single points on an interpolated mesh that is twice as fine, extrapolated from 0.15 eV of smearing to none, each with a search for lower electronic and magnetic states at 0.38 Å⁻¹. PBEsol and RPBE take those structures, scaled to their own volumes of the crystal. The smooth cutoff's middle is 360 eV in r²SCAN and 360 eV in the others.", "lab_check": "This method missed its lab check. The main method differed from 11 measured barriers of a metal's own adatom, on faces of Al, Cu, Ir, Rh and W, by 22% on average (9 too high), and gave no value for 1 more. Our limit for passing is 20%. Vacancies, formation energies and compounds' faces are unchecked.", "our_tests": "In r²SCAN, on pure metals, larger slabs moved 47 defects' easiest barriers on average by 5% of their mean size (0.29 eV at most, and 8 by over 10%), their formation energies by 10% (0.22 eV, and 22), and 39 activation energies by 4% (0.28 eV, and 7). Denser k-points moved barriers and activation energies by under 1% on average, and δD's prefactor by up to twofold. Compounds' faces weren't tested so. A search can miss a lower form or route. ", "about": "As this defect travels it carries 1 Si atom the other way. A migration barrier is the highest saddle of the lowest route found on which the defect advances without end, over the lowest form that has the same atoms, which needn't lie on that route. How much it carries depends on its number too, so the activation energy adds its formation energy, with atoms taken from or given to the bulk. That is an effective energy at 300 °C, with the chemical potentials that the bulk's single defects set at the exact composition. δD is its number per area in equilibrium, with its vibrations' entropy, times its diffusion coefficient and an atom's volume, on a terrace with no steps or thermal expansion. Neither δD nor the activation energy is given where it forms for under 0.15 eV in this slab, since a face with so cheap a defect wouldn't stay in this form. Rates are from classical harmonic transition-state theory, with the forms in equilibrium with each other, and are poor for barriers under about 0.15 eV. All methods use r²SCAN's vibrations of all the free atoms, in which any mode under 0.8 THz counts as that, but for a saddle's unstable one. Diffusion is that of a walk on the listed hops. A hop with no prefactor of its own takes that of r²SCAN's limiting one, and a form with no vibrations of its own takes the entropy of r²SCAN's lowest. The walk's count of parallel paths can be threefold off. The temperatures stand for a working chip, an accelerated test and the hottest step in making its wiring, at zero pressure. The current's force isn't calculated here. Lengths are in Å, volumes in Å³, charges in e and moments in μB. Bader charges are rough, and are left out where the program found their basins unstable.", "search": {"about": "The potential tried hops of near atoms of either element into an empty site, and of two in a chain where one alone fell back. The defect had to stay within about 5 Å across, with at most three further misplaced atoms or empty sites, and no deeper than 1.6 Å, not counting any rise of the reconstruction. That width left out its displaced neighbours. It sought no saddle over 7 eV. r²SCAN screened the likely hops by single points, and refined the lowest routes by climbing-image elastic bands.", "on the potential": {"forms": 176, "elastic bands": 1071}, "in r²SCAN": {"single points": 46, "relaxations": 10, "elastic bands": 4}}, "effective formation energy of its lowest form, eV": {"PBEsol": -0.06, "RPBE": -0.06}, "supercell": [[11.8455, 0.0, 0.0], [0.4161, 11.8382, 0.0], [0.0, 0.0, 23.0]], "top layers of the clean face, in r²SCAN": {"Si": {"mean Bader charge": -0.56, "mean moment": 0.0}, "Ti": {"mean Bader charge": 1.25, "mean moment": 0.0}}, "forms, with energies over each method's lowest": [{"form": 1, "energy, eV": {"r²SCAN": 0.0, "PBEsol": 0.0, "RPBE": 0.0}, "in r²SCAN": {"parts": [{"part": "Si vacancy", "site's depth under the top": 0.1, "neighbours": {"Si": "1 at 2.35, 1 at 2.62, 1 at 2.92", "Ti": "1 at 2.57, 1 at 2.69"}, "neighbours in the perfect cell": {"Si": "1 at 2.31, 1 at 2.58, 1 at 2.85", "Ti": "1 at 2.62, 1 at 2.65"}, "neighbours' mean Bader charges": {"Si": -0.59, "Ti": 1.25}}], "structure": {"elements, in order": "Si24Ti12Si39Ti20", "positions": [[2.0328, 0.9618, 6.5], [7.9556, 0.9618, 6.5], [4.098, 4.9573, 6.5], [10.0208, 4.9573, 6.5], [3.994, 1.9978, 7.6947], [9.9168, 1.9978, 7.6947], [2.1368, 3.9213, 7.6947], [8.0596, 3.9213, 7.6947], [5.0982, 3.9213, 8.8893], [11.021, 3.9213, 8.8893], [1.0326, 1.9978, 8.8893], [6.9554, 1.9978, 8.8893], [2.2408, 6.8809, 6.5], [8.1636, 6.8809, 6.5], [4.306, 10.8764, 6.5], [10.2288, 10.8764, 6.5], [4.202, 7.9169, 7.6947], [10.1248, 7.9169, 7.6947], [2.3448, 9.8404, 7.6947], [8.2676, 9.8404, 7.6947], [5.3062, 9.8404, 8.8893], [11.229, 9.8404, 8.8893], [1.2406, 7.9169, 8.8893], [7.1634, 7.9169, 8.8893], [0.104, 2.9596, 6.5], [6.0268, 2.9596, 6.5], [0.0, 0.0, 7.6947], [5.9228, 0.0, 7.6947], [2.9614, 0.0, 8.8893], [8.8842, 0.0, 8.8893], [0.312, 8.8787, 6.5], [6.2348, 8.8787, 6.5], [0.208, 5.9191, 7.6947], [6.1308, 5.9191, 7.6947], [3.1694, 5.9191, 8.8893], [9.0922, 5.9191, 8.8893], [1.1372, 4.9647, 10.0829], [7.0386, 4.9569, 10.0523], [5.0088, 0.9707, 10.0647], [10.9036, 0.9406, 10.0747], [2.0567, 0.95, 11.3269], [7.9874, 0.9612, 11.2743], [4.1063, 4.9762, 11.2982], [10.1048, 4.8688, 11.3695], [3.9417, 2.0775, 12.4868], [9.957, 1.9745, 12.3794], [2.0699, 3.9461, 12.5986], [8.0277, 4.0896, 12.4086], [5.098, 3.8874, 13.6409], [8.9944, 3.0944, 14.423], [1.2461, 1.3906, 14.2942], [7.0993, 1.9981, 13.6323], [1.4313, 4.9744, 14.9768], [5.0824, 1.5201, 14.903], [11.062, 0.2687, 15.0693], [1.3549, 10.8901, 10.0868], [7.2436, 10.8741, 10.0296], [5.2181, 6.8908, 10.0916], [11.1196, 6.8507, 10.0757], [2.2696, 6.8426, 11.3318], [8.1957, 6.8769, 11.2704], [4.2846, 10.9044, 11.2891], [10.3296, 10.7745, 11.3563], [4.0943, 8.0379, 12.4667], [10.1849, 7.9087, 12.3605], [2.2887, 9.8777, 12.5911], [8.2616, 9.9898, 12.3446], [5.4037, 9.8585, 13.7477], [9.2192, 9.0621, 14.4219], [1.4481, 7.2915, 14.4061], [7.351, 7.9453, 13.5948], [1.6363, 10.9225, 14.9594], [7.0329, 11.5866, 14.9547], [5.2529, 7.4596, 14.5882], [11.2656, 6.1464, 15.0881], [3.0536, 2.9787, 10.0826], [8.9866, 2.9681, 10.0665], [0.1414, 2.925, 11.2459], [6.0503, 2.9574, 11.3352], [0.0015, 0.0454, 12.5074], [5.923, 0.0537, 12.4254], [3.6642, 11.8415, 13.7276], [9.3586, 11.7966, 13.7237], [3.0388, 3.0184, 14.7959], [11.5305, 3.3389, 14.0063], [3.2657, 8.8925, 10.0849], [9.1959, 8.8843, 10.0605], [0.3694, 8.845, 11.2377], [6.2502, 8.8968, 11.3381], [0.2154, 5.9709, 12.529], [6.1413, 5.9818, 12.5236], [3.4399, 5.9159, 13.7156], [9.1971, 5.9293, 13.6748], [3.2408, 8.9828, 14.8054], [11.759, 9.2511, 14.0032]]}}}, {"form": 2, "energy, eV": {"r²SCAN": 0.45, "PBEsol": 0.6, "RPBE": 0.4}, "in r²SCAN": {"parts": [{"part": "Si vacancy", "site's depth under the top": 0.1}, {"part": "Si vacancy", "site's depth under the top": 0.1}, {"part": "Si adatom", "height over the top": 0.67, "straight beneath": "Ti, 4.4 down", "neighbours": {"Si": "1 at 2.32, 1 at 2.39, 1 at 2.54", "Ti": "1 at 2.75"}}], "the parts' distances from each other": [5.92, 3.42, 3.02]}}], "hops, with energies likewise": [{"hop": 1, "from form": 1, "to form": 1, "moves": ["Si goes 4.5 Å, from Si's site to Si's site", "Si goes 2.41 Å, from Si's site to Si's site"], "saddle, eV": {"r²SCAN": 1.06, "PBEsol": 1.07, "RPBE": 0.94}, "r²SCAN Vineyard prefactor from form 1, THz": 5.4, "note": "To within 0.15 Å, its saddle is also that of hop 2, and they share its rate in the diffusion."}, {"hop": 2, "from form": 1, "to form": 2, "moves": ["Si goes 2.91 Å, from Si's site to off the sites"], "saddle, eV": {"r²SCAN": 1.06, "PBEsol": 1.08, "RPBE": 0.94}, "note": "To within 0.15 Å, its saddle is also that of hop 1, and they share its rate in the diffusion."}], "directions": {"along [0-11]": {"the hops in one period of r²SCAN's route, each in some orientation and sense": [1], "limiting hop": {"r²SCAN": 1, "PBEsol": 1, "RPBE": 1}, "migration barrier, eV": {"r²SCAN": 1.06, "PBEsol": 1.07, "RPBE": 0.94, "spread": "0.14 eV, or 13% of their mean size"}, "rates": {"r²SCAN unstable mode, i THz": 4.6, "r²SCAN Vineyard prefactor from form 1, in the fixed cell, THz": 5.4, "log10 of the passages over one such saddle each way, per second, over the number of defects in the lowest form": {"100 °C": {"r²SCAN": -1.6, "PBEsol": -1.8, "RPBE": 0.1, "spread": 1.9}, "300 °C": {"r²SCAN": 3.4, "PBEsol": 3.3, "RPBE": 4.5, "spread": 1.2}, "400 °C": {"r²SCAN": 4.8, "PBEsol": 4.7, "RPBE": 5.7, "spread": 1.0}}}, "log10 of the defect's own diffusion coefficient at 300 °C, in cm²/s": {"r²SCAN": -11.0, "PBEsol": -11.2, "RPBE": -10.0}, "limiting saddle, in r²SCAN": {"moving atoms": [{"element": "Si", "off the straight line": 0.84, "neighbours": {"Si": "1 at 2.42, 1 at 2.46, 1 at 2.63, 1 at 3.05"}, "Bader charge": -0.04}, {"element": "Si", "off the straight line": 0.07, "neighbours": {"Si": "1 at 2.41, 1 at 2.53, 1 at 2.60, 1 at 3.05", "Ti": "1 at 2.53, 1 at 2.57, 1 at 2.72"}, "Bader charge": -0.51}], "structure": {"elements, in order": "Si24Ti12Si39Ti20", "positions": [[2.0328, 0.9618, 6.5], [7.9556, 0.9618, 6.5], [4.098, 4.9573, 6.5], [10.0208, 4.9573, 6.5], [3.994, 1.9978, 7.6947], [9.9168, 1.9978, 7.6947], [2.1368, 3.9213, 7.6947], [8.0596, 3.9213, 7.6947], [5.0982, 3.9213, 8.8893], [11.021, 3.9213, 8.8893], [1.0326, 1.9978, 8.8893], [6.9554, 1.9978, 8.8893], [2.2408, 6.8809, 6.5], [8.1636, 6.8809, 6.5], [4.306, 10.8764, 6.5], [10.2288, 10.8764, 6.5], [4.202, 7.9169, 7.6947], [10.1248, 7.9169, 7.6947], [2.3448, 9.8404, 7.6947], [8.2676, 9.8404, 7.6947], [5.3062, 9.8404, 8.8893], [11.229, 9.8404, 8.8893], [1.2406, 7.9169, 8.8893], [7.1634, 7.9169, 8.8893], [0.104, 2.9596, 6.5], [6.0268, 2.9596, 6.5], [0.0, 0.0, 7.6947], [5.9228, 0.0, 7.6947], [2.9614, 0.0, 8.8893], [8.8842, 0.0, 8.8893], [0.312, 8.8787, 6.5], [6.2348, 8.8787, 6.5], [0.208, 5.9191, 7.6947], [6.1308, 5.9191, 7.6947], [3.1694, 5.9191, 8.8893], [9.0922, 5.9191, 8.8893], [1.1445, 4.9671, 10.08], [7.0348, 4.9584, 10.0345], [5.0057, 0.9657, 10.0821], [10.9176, 0.9225, 10.0746], [2.0597, 0.9343, 11.3329], [7.9776, 0.94, 11.2462], [4.1011, 4.9971, 11.2982], [10.1171, 4.8677, 11.3451], [3.9279, 2.0798, 12.4848], [9.9908, 1.9436, 12.3019], [2.0747, 3.937, 12.6017], [8.0437, 4.0553, 12.3108], [5.1233, 3.9352, 13.6957], [8.9881, 3.1911, 14.4352], [1.2485, 1.3452, 14.432], [7.1295, 2.0561, 13.5418], [1.4053, 4.9265, 14.971], [6.8388, 3.8921, 15.4026], [11.0482, 0.2142, 15.0888], [1.3517, 10.8885, 10.0804], [7.2492, 10.8676, 10.0524], [5.2181, 6.8908, 10.0803], [11.1158, 6.8584, 10.072], [2.2464, 6.8514, 11.3262], [8.1882, 6.8782, 11.2766], [4.3099, 10.9008, 11.2975], [10.3092, 10.7832, 11.3913], [4.1045, 8.0113, 12.4557], [10.1807, 7.8776, 12.3832], [2.281, 9.8579, 12.5863], [8.2229, 10.0069, 12.4403], [5.3083, 9.8013, 13.6669], [9.2295, 8.989, 14.4398], [1.3824, 7.247, 14.4809], [7.321, 7.9459, 13.6239], [1.6338, 10.8869, 14.9972], [5.4849, 13.3573, 14.668], [5.2246, 7.4388, 14.6205], [11.2087, 6.0355, 15.0875], [3.0614, 2.9771, 10.0875], [8.9911, 2.962, 10.0505], [0.1591, 2.9321, 11.2332], [6.0405, 2.9613, 11.2948], [0.0147, 0.051, 12.5367], [5.9297, 0.0721, 12.5368], [3.6517, 11.8183, 13.7231], [9.3895, 11.8762, 13.6734], [3.0361, 3.0162, 14.8263], [11.5325, 3.2628, 14.0066], [3.267, 8.8945, 10.0815], [9.1935, 8.8836, 10.0738], [0.3471, 8.8542, 11.2344], [6.2559, 8.8819, 11.3361], [0.2125, 5.9542, 12.5366], [6.1592, 5.9623, 12.5466], [3.3861, 5.9267, 13.7057], [9.1466, 5.8721, 13.679], [3.1925, 8.9249, 14.7974], [11.7647, 9.2644, 13.9863]]}}}, "across [0-11]": "The search found no route that advances without end."}, "for reference, copper's vacancy on (111), calculated alike": {"migration barrier, eV": {"r²SCAN": 0.74, "PBEsol": 0.75, "RPBE": 0.63}, "activation energy, with its formation, eV": {"r²SCAN": 1.61, "PBEsol": 1.68, "RPBE": 1.35}}, "doubts": ["Some of these results are doubtful; see the notes after them."], "notes_on_the_results": {"doubts": ["The potential's search left paths untried or unsettled that might be lower.", "In r²SCAN the Si adatom on (100) forms for under 0.15 eV, so in equilibrium this face wouldn't stay in this form.", "In r²SCAN the Si vacancy on (100) forms for under 0.15 eV, so in equilibrium this face wouldn't stay in this form.", "In r²SCAN the Ti vacancy on (100) forms for under 0.15 eV, so in equilibrium this face wouldn't stay in this form."]}, "run_times": ["r²SCAN relaxation of the crystal, and its stresses in each functional, in the DFT code (6 atoms): 114 s on 16 vCPUs (AMD EPYC).", "r²SCAN relaxation of the clean face in the DFT code (48 atoms): 23 s on 16 vCPUs (AMD EPYC).", "r²SCAN relaxation, 13 runs (95 to 96 atoms): 9 to 17 s each on one H100.", "r²SCAN single point, with a search for lower electronic states, in the DFT code, 5 runs (95 to 96 atoms): 30 to 43 s each on one H100.", "PBEsol single point, with a search for lower electronic states, in the DFT code, 5 runs (95 to 96 atoms): 13 to 19 s each on one H100.", "RPBE single point, with a search for lower electronic states, in the DFT code, 5 runs (95 to 96 atoms): 14 to 19 s each on one H100.", "r²SCAN vibrations in the DFT code (96 atoms): 180 s on one H100.", "search for forms and paths on a learned potential (95 atoms): 6,218 s on 16 vCPUs (Intel Xeon).", "r²SCAN single points on proposed structures in the DFT code, 10 runs (95 atoms): 11 to 13 s each on one H100.", "r²SCAN climbing-image elastic band in the DFT code, 6 runs (95 atoms): 26 to 45 s each on one H100.", "r²SCAN vibrations, for some of the atoms, in the DFT code, 8 runs (95 atoms): 82 to 116 s each on one H100.", "search for forms and paths on a learned potential (95 atoms): 6,992 s on 32 vCPUs (AMD EPYC 9755)."]}